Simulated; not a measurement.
{"formula": "Pr3WO6(BO3)", "space_group": "P6_3", "property": "electric field gradients and quadrupole couplings", "method": {"name": "r²SCAN", "program": "our DFT code", "known_error": "In our tests on 74 crystals, 83 quadrupole couplings of various elements lay typically 10% from the measured ones, and within 25% four times in five, though small ones can be far off."}, "notes": ["The gradients are for atoms at rest. Vzz is the tensor's principal value of largest size. A coupling is the size of eQVzz/h, for the isotope's tabulated quadrupole moment Q (Stone, IAEA, INDC(NDS)-0833, 2021). A site's number counts its element's sites in the structure's order.", "Spin–orbit coupling is left out, which can move the gradients at and beside W. In our tests it moved some heavy elements' by next to nothing, and Bi's in Bi₂Se₃ by over half.", "We haven't compared a gradient at W with measurement, so the known error doesn't cover it.", "Any hyperfine field from the 4f moments of Pr is left out.", "The remaining notes are on the crystal's structure and ground state.", "Pr is calculated as trivalent, with its 4f electrons held in the core, so their moment and levels are left out. Its PAW file is pslibrary's, regenerated with an added f projector that was set by agreement with VASP.", "Pr's filled 4f level can really lie above the anions' bands, and narrow the gap greatly.", "The gap in r²SCAN is usually too narrow, unless a real 4f level lies inside it.", "The ground state's values with spin–orbit coupling are our DFT code's without it, plus the changes that VASP finds in r²SCAN, since our DFT code can't add it with our PAW files that hold 4f electrons in the core."], "caution": "Some of these results are doubtful; see the notes after them.", "values": {"sites": {"Pr": {"Vzz_1e21_V_per_m2": null}, "W": {"Vzz_1e21_V_per_m2": -26.8, "asymmetry": 0.0}, "B": {"Vzz_1e21_V_per_m2": 2.71, "asymmetry": 0.0, "Vzz_axis": "along c", "isotope": "11B", "quadrupole_coupling_size_MHz": 2.66, "highest_NQR_line_MHz": 1.33}, "O1": {"Vzz_1e21_V_per_m2": -4.2, "asymmetry": 0.94, "isotope": "17O", "quadrupole_coupling_size_MHz": 2.6, "highest_NQR_line_MHz": 0.695}, "O2": {"Vzz_1e21_V_per_m2": -3.37, "asymmetry": 0.38, "isotope": "17O", "quadrupole_coupling_size_MHz": 2.09, "highest_NQR_line_MHz": 0.61}, "O3": {"Vzz_1e21_V_per_m2": -3.23, "asymmetry": 0.72, "isotope": "17O", "quadrupole_coupling_size_MHz": 2.0, "highest_NQR_line_MHz": 0.555}}}, "structure": {"cell": {"a": 8.774, "c": 5.578}, "sites": [["Pr", "6c", 0.0842, 0.3592, 0], ["W", "2b", "1/3", "2/3", 0.459], ["B", "2a", 0, 0, 0.3431], ["O", "6c", 0.0449, 0.1741, 0.3508], ["O", "6c", 0.1402, 0.6213, 0.2352], ["O", "6c", 0.2013, 0.7285, 0.6604]], "relaxed_in": "r²SCAN", "starting_structure": "a calculated one from the Materials Project"}, "ground_state": {"method": "r²SCAN", "program": "our DFT code", "energy_above_hull_meV_per_atom": 0, "magnetic_order_without_4f_moments": "none"}, "notes_on_the_results": {"notes": ["In 10²¹ V/m², Vzz comes out as −11.5 (asymmetry 0.31) at Pr. That isn't given as a value, since the 4f electrons are frozen as a round shell, which leaves out their own gradient.", "By Löwdin's projections, B's p orbital along the axis of Vzz holds 0.55 electrons, and the two across it 0.66 each on average. These counts move charge from anions to cations, so they compare only between sites with like neighbours, and to about 0.03 electron. In our tests an imbalance of under 0.2 electron followed the gradient poorly.", "Where the asymmetry is near 1, Vzz's sign and axis say little."]}, "run_times": {"this_property": ["Our DFT code, r²SCAN single point with electric field gradients (28 atoms, 175 k-points): 13 s on 16 vCPUs (AMD EPYC).", "Our DFT code, r²SCAN single point (28 atoms, 175 k-points): 28 s on 16 vCPUs (AMD EPYC).", "Together these used 11 vCPU-minutes."]}}